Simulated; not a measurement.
{"formula": "Ti2Pd3Al", "space_group": "Cmmm", "property": "electric field gradients and quadrupole couplings", "method": {"name": "r²SCAN", "program": "our DFT code", "known_error": "In our tests on 74 crystals, none a known magnet or with a U, 83 quadrupole couplings lay typically 10% from the measured ones, but small ones can be far off, and in four salts with nearly degenerate d orbitals Fe's Mössbauer splittings were mostly 1.6 to 3 times too large."}, "notes": ["The gradients are for atoms at rest. Vzz is the tensor's principal value of largest size. A coupling is the size of eQVzz/h, for the isotope's tabulated quadrupole moment Q (Stone, IAEA, INDC(NDS)-0833, 2021). A site's number counts its element's sites in the structure's order.", "The gradients are those of the magnetic state, whose order, uneven filling of the orbitals or slight distortion can give a site a gradient or an asymmetry that the structure's symmetry forbids. Where it makes a site's atoms differ, the largest is given. An NQR line leaves out the hyperfine field of that order, which would split it.", "The remaining notes are on the crystal's structure and ground state.", "r²SCAN can give a metal moments that are too large, or that the real one lacks, and can choose the wrong order."], "caution": "Some of these results are doubtful; see the notes after them.", "values": {"sites": {"Ti1": {"Vzz_1e21_V_per_m2": -0.63, "asymmetry": 0.1, "isotope": "49Ti", "quadrupole_coupling_size_MHz": 3.76, "highest_NQR_line_MHz": 0.805}, "Ti2": {"Vzz_1e21_V_per_m2": 0.36, "asymmetry": 0.79, "isotope": "49Ti", "quadrupole_coupling_size_MHz": 2.16, "highest_NQR_line_MHz": 0.432}, "Ti3": {"Vzz_1e21_V_per_m2": 0.58, "asymmetry": 0.4, "isotope": "49Ti", "quadrupole_coupling_size_MHz": 3.48, "highest_NQR_line_MHz": 0.733}, "Pd1": {"Vzz_1e21_V_per_m2": -1.03, "asymmetry": 0.74, "isotope": "105Pd", "quadrupole_coupling_size_MHz": 16.5, "highest_NQR_line_MHz": 4.56}, "Pd2": {"Vzz_1e21_V_per_m2": 2.13, "asymmetry": 0.08, "isotope": "105Pd", "quadrupole_coupling_size_MHz": 34.0, "highest_NQR_line_MHz": 10.2}, "Al": {"Vzz_1e21_V_per_m2": 0.55, "asymmetry": 0.05, "Vzz_axis": "along c", "isotope": "27Al", "quadrupole_coupling_size_MHz": 1.96, "highest_NQR_line_MHz": 0.589}}}, "structure": {"cell": {"a": 4.127, "b": 12.35, "c": 7.125}, "sites": [["Ti", "2a", 0, 0, 0], ["Ti", "2d", 0, 0, 0.5], ["Ti", "4i", 0, 0.3348, 0], ["Pd", "4l", 0, 0.5, 0.2693], ["Pd", "8n", 0, 0.1666, 0.2699], ["Al", "4j", 0, 0.3317, 0.5]], "relaxed_in": "r²SCAN", "starting_structure": "a calculated one from the Alexandria database"}, "ground_state": {"method": "r²SCAN", "program": "our DFT code", "energy_above_hull_meV_per_atom": 26, "magnetic_order": "antiferromagnetic", "kind_of_order_is_decided_in_this_method": false}, "notes_on_the_results": {"notes": ["By Löwdin's projections, Al's p orbital along the axis of Vzz holds 0.85 electrons, and the two across it 0.83 each on average. These counts move charge from anions to cations, so they compare only between sites with like neighbours, and to about 0.03 electron. In our tests an imbalance of under 0.2 electron followed the gradient poorly.", "The gradient at Pd1 and Pd2 is what is left of large parts that cancel. In our repeats of gradients over 0.3 × 10²¹ V/m² that passed our other checks, our DFT code's and VASP's sizes differed by over a quarter at 3 of 36 sites of Pd and 12 of 55 of Pt.", "At Ti1, Ti2, Ti3, Pd1 and Pd2, a coarser mesh of k-points may change the gradient by up to a quarter, or by 0.04 × 10²¹ V/m² where it is small.", "The remaining notes are on the crystal's structure and ground state.", "The magnetic order is undecided, since the lowest states are too close to rank with confidence."]}, "run_times": {"this_property": ["Our DFT code, r²SCAN single point with electric field gradients, 2 runs (24 atoms, spin-polarised): 47 s (240 k-points) and 88 s (576 k-points) on 16 vCPUs (AMD EPYC).", "Our DFT code, r²SCAN single point (24 atoms, 288 k-points, spin-polarised): 80 s on 16 vCPUs (AMD EPYC).", "Together these used 57 vCPU-minutes."]}}